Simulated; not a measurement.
{"formula": "Ba5TaN4F2", "space_group": "Amm2", "property": "lattice thermal conductivity", "of": {"temperature_K": 300}, "method": {"name": "harmonic phonons by finite displacements in r²SCAN", "program": "Our DFT code for the forces and phonopy 4.13 for the interpolation, with our own scripts for the force constants and sums", "known_error": "In our tests of r²SCAN, 11 of 136 crystals with a measured structure had an imaginary mode, and in 7 crystals whose lowest mode was at 20i to 73i cm⁻¹, VASP's lay within 9 cm⁻¹ of it."}, "notes": ["Wavevectors q are in the reciprocal axes of the conventional cell. After ≡ comes the shortest equivalent one.", "The values leave out spin–orbit coupling.", "The remaining notes are on the crystal's structure and ground state.", "r²SCAN can choose the wrong magnetic order, or give one to a crystal that really has none."], "caution": "Some of these results are doubtful; see the notes after them.", "values": {"conductivity_W_per_m_K": null}, "structure": {"cell": {"a": 7.868, "b": 10.44, "c": 6.377}, "sites": [["Ba", "2a", 0, 0, 0], ["Ba", "8f", 0.2746, 0.1765, 0.4835], ["Ta", "2b", 0.5, 0, 0.9932], ["N", "4c", 0.2984, 0, 0.1743], ["N", "4e", 0.5, 0.1542, 0.8146], ["F", "4d", 0, 0.2359, 0.7625]], "relaxed_in": "r²SCAN", "starting_structure": "a calculated one from the Alexandria database"}, "ground_state": {"method": "r²SCAN", "program": "our DFT code", "energy_above_hull_meV_per_atom": 60, "magnetic_order": "ferromagnetic", "kind_of_order_is_decided_in_this_method": false}, "notes_on_the_results": {"notes": ["No conductivity was calculated, since the Boltzmann equation needs every phonon to be real.", "With so small a gap the electrons are smeared by 0.15 eV, as a metal's are, which can put some of them across it.", "There are imaginary modes at 3 of the 6 wavevectors that were calculated. The lowest calculated mode is 52i cm⁻¹ at q = (1/2, 0, 1) ≡ (1/2, 1, 0). It has 63% of its kinetic energy on Ba, 24% on F and 13% on N. F moves furthest. So the crystal would distort at 0 K, unless zero-point motion prevents it. Heat can make such a structure stable, which harmonic phonons can't show.", "The remaining notes are on the crystal's structure and ground state.", "The magnetic order is undecided, since a rougher run with opposed spins, which are slight within the atomic spheres, ended near or below parallel spins and wasn't followed up.", "In r²SCAN, a gap as narrow as this crystal's is often half the real one, or less."]}, "run_times": {"this_property": ["Our DFT code, r²SCAN single point, 93 runs (spin-polarised): from 26 s (12 atoms, 360 k-points) to 3.8 min (24 atoms, 180 k-points) on 16 vCPUs, summing to 2.8 h.", "phonopy, phonon spectrum and thermal properties from given force constants (12 atoms): 2 s on 4 vCPUs (AMD EPYC).", "phonopy, phonon density of states from given force constants (12 atoms): 2 s on 4 vCPUs (AMD EPYC).", "Together these used 45 vCPU-hours."]}}